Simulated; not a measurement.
{"formula": "Rb2KPuF6", "space_group": "C2/m", "property": "band gap", "method": {"name": "HSE06, without phonons or spin–orbit coupling", "program": "dft", "known_error": "We have no test on such magnets, and in our tests on four magnetic dioxides of actinides HSE06 missed the measured gap by 0.3 eV on average."}, "notes": ["Spin–orbit coupling, which is left out, splits a partly filled f shell, and may change this gap markedly.", "Coordinates of k are in the reciprocal axes of the conventional cell.", "The remaining notes are on the crystal's structure and ground state.", "A partly filled 5f shell has several states in r²SCAN, and a calculation can end in one that is up to 0.1 eV per atom above the lowest, with another gap and another ranking of the magnetic orders.", "r²SCAN puts the filled 5f levels of plutonium too high and the empty ones too low, so the real gap may be much wider than r²SCAN's, as it was by 1.5 to 2 eV in our tests of three dioxides.", "r²SCAN can choose the wrong magnetic order, or give one to a crystal that really has none."], "caution": "The crystal's structure or ground state is in some doubt; see the notes after the results.", "structure": {"cell": {"a": 11.645, "b": 6.574, "c": 6.71, "beta": 125.48}, "sites": [["Rb", "4i", 0.25, 0, 0.7696], ["K", "2a", 0, 0, 0], ["Pu", "2d", 0, 0.5, 0.5], ["F", "4i", 0.2682, 0, 0.3742], ["F", "8j", 0.065, 0.2639, 0.7951]], "relaxed_in": "r²SCAN", "starting_structure": "a calculated one from the Alexandria database"}, "values": {"band_gap_eV": 3.4, "gap_type": "direct", "valence_top_at": "Γ", "conduction_bottom_at": "Γ", "least_direct_gap_eV": 3.4, "band_gap_with_spin_orbit_eV": null}, "ground_state": {"method": "r²SCAN", "program": "dft", "energy_above_hull_meV_per_atom": 36, "band_gap_eV": 1.34, "band_gap_with_spin_orbit_eV": 1.16, "magnetic_order": "ferromagnetic", "kind_of_order_is_decided_in_this_method": false}, "notes_on_the_results": {"notes": ["Both edges belong to the majority spin.", "The valence bands are as high at the zone-boundary point k = (0.5, 0.5, −0.5), to within 0.01 eV.", "HSE06 with spin–orbit coupling isn't set up here for magnets. The change that the coupling makes in r²SCAN would leave a gap of 3.22 eV, but what it does to this partly filled shell there needn't hold in HSE06.", "The remaining notes are on the crystal's structure and ground state.", "The ground state's moments on plutonium are the spins alone, without the orbital moments that spin–orbit coupling brings. The real moments on plutonium, and their order, may be quite different, or they may vanish.", "The magnetic order is undecided, since the lowest states are too close to rank with confidence."]}, "run_times": {"this_property": ["HSE06 single point with band energies, 2 runs (10 atoms, 36 k-points, bands at 7 k-points, spin-polarised): 2.5 to 2.8 min each on 16 vCPUs (Intel Xeon).", "PBEsol+U single point, 2 runs (10 atoms, 16 k-points, spin-polarised): 12 to 20 s each on 4 vCPUs (Intel Xeon).", "PBEsol+U search for the lowest filling of the orbitals (10 atoms, 16 k-points, spin-polarised, light settings): 1.9 min on 4 vCPUs (Intel Xeon).", "Together these used 94 vCPU-minutes."]}}